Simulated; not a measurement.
{"formula": "NiPt", "space_group": "R-3m", "property": "band gap", "method": {"name": "HSE06, without phonons or spin–orbit coupling", "program": "dft", "known_error": "In our tests HSE06 closed several narrow gaps, of up to 0.3 eV, and an optical one of 0.75 eV. A zero can also be false where the real crystal has a lower symmetry."}, "notes": ["The remaining notes are on the crystal's structure and ground state.", "r²SCAN can give a metal moments that are too large, or that the real one lacks, and can choose the wrong order."], "caution": "The crystal's structure or ground state is in some doubt; see the notes after the results.", "structure": {"cell": {"a": 2.702, "c": 12.707}, "sites": [["Ni", "3a", 0, 0, 0], ["Pt", "3b", 0, 0, 0.5]], "relaxed_in": "r²SCAN", "starting_structure": "a calculated one from the Materials Project"}, "values": {"band_gap_eV": 0.0}, "measured": ["Measured on Pt0.5Ni0.5 (alloy, disordered fcc, Fm-3m): band gap 0 eV (a metal, no gap)."], "ground_state": {"method": "r²SCAN", "program": "dft", "energy_above_hull_meV_per_atom": 20, "band_gap_eV": 0.0, "band_gap_with_spin_orbit_eV": 0.0, "magnetic_order": "ferromagnetic"}, "notes_on_the_results": {"notes": ["Neither spin has a gap at the Fermi level in HSE06.", "The remaining notes are on the crystal's structure and ground state.", "The crystal lies 20 meV per atom above another structure of this formula, one from the Materials Project in space group P4/mmm."]}, "run_times": {"this_property": ["HSE06 single point with band energies (2 atoms, 500 k-points, bands at 10 k-points, spin-polarised): 98 s on 16 vCPUs (AMD EPYC).", "HSE06 single point (2 atoms, 500 k-points, spin-polarised): 12 s on 16 vCPUs (AMD EPYC).", "Together these used 29 vCPU-minutes."]}}